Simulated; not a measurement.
{"material": "amorphous SiO₂/largely crystalline HfO₂ with an oxide layer of 50% In and 50% U", "family": "dipole layers between amorphous silica and largely crystalline hafnia", "design": {"dopant": "U", "codopant": "In", "share": 50}, "added_cations_1e14_per_cm2": {"In": 3.63, "U": 3.63}, "method": "Learned potentials made this structure. NEP89 quenched the two films, and PET-MAD relaxed them, and then, with every mass set to 25 u, melted the middle of the stack at 5000 K, held it at 3200 K for 4.5 ps, cooled it to 1400 K in 9 ps and then to 100 K, and relaxed it. r²SCAN at 500 eV (PAW, Γ point, dipole correction) then relaxed it for up to 12 steps, towards 0.12 eV/Å. Atoms tagged 0 stayed where the potentials put them, and those tagged 2 moved as one body. The undoped stacks' and crystalline oxides' values were calculated beforehand in the DFT code, with the same PAW files. A threshold shift is the vacuum step of a blank, which is the same stack with a layer of HfO₂, less this stack's.", "check_against_measurements": "This method missed its check: for six elements, differences between mean shifts were 0.32 V off, where 0.25 was allowed and predicting no change gives 0.44. That supports a large change's direction, and not its size. The other quantities are unchecked. No measured shift was compared for In. No measured shift was compared for U.", "limits": "There is no silicon channel, gate metal or fixed charge, and the layer was put at the interface by hand. The potentials have no explicit long-range electrostatics. PET-MAD's energies favour large dipoles more than r²SCAN's do, so it probably exaggerates differences between layers. The slab's free faces can set its gap. The melt's height is fixed by an assumed volume for each oxide, which the added thickness mostly repeats.", "note": "This is one small glass. Its step scatters from glass to glass by 0.6 to 1.2 V, depending on the layer, so only the mean of many is a prediction. A state's shares are as the DFT code divides it among the atoms, and another division would give other shares.", "zero_of_the_shifts": "The blank only adds HfO₂ to HfO₂, which should shift nothing, yet its vacuum step lies 0.26 ± 0.05 V from that of the stack with no layer, for an unknown cause. So the zero of these shifts is unsure by about that much, and those from the blank were mostly more negative than the measured ones. This layer's mean shift is negative from the blank and positive from the stack with no layer, so the calculation doesn't show which way it moves a threshold.", "threshold_shift_of_all_cells_V": {"mean": -0.14, "standard_error": 0.062, "cells": 125, "mean_from_the_stack_with_no_layer": 0.115}, "r2SCAN": {"vacuum_step_hafnia_less_silica_eV": -1.142, "slab_gap_eV": 1.305, "highest_filled_state_shares": {"O": 0.95, "Si": 0.0, "Hf": 0.0, "In": 0.04, "U": 0.01}, "lowest_empty_state_shares": {"O": 0.1, "Si": 0.0, "Hf": 0.0, "In": 0.0, "U": 0.89}, "threshold_shift_V": 0.191, "largest_force_left_eV_per_angstrom": 0.159, "dopants": {"In": {"effective_coordination_number": 5.03, "oxygen_bond_angstrom": 2.147, "share_of_its_oxygens_on_Si": 0.26, "share_of_its_oxygens_on_Hf": 0.68}, "U": {"effective_coordination_number": 4.75, "oxygen_bond_angstrom": 2.033, "share_of_its_oxygens_on_Si": 0.32, "share_of_its_oxygens_on_Hf": 0.64}}, "Si_O_Si_bridges": 43, "oxygens_on_one_Si": 10, "O_O_bonds": 0}, "structure_from_the_learned_potentials": {"cell_angstrom": [10.5, 10.5, 30.0], "elements": "O O O O Si O O Si O O O Si O O Si O O Si O O O O O O O O O O Si O Si O Si O O Si O Si O O O O Si O Si O O Si O O Si Si Si O O Si O O O O O Si Si O Si Si O Si Si Si O O O O O O O O O O Hf Hf Hf Hf Hf O Hf O O Hf Hf O O O O O O O O Hf O O O Hf Hf O Hf O O Hf Hf O Hf O O Hf O O O O O O Hf O O Hf Hf Hf O O Hf Hf Hf O Hf O O O O O O O O O O O O O O O In O In O O In O O O In O U O O U U O O U O", "tags": "01000010101100001000110010110110011101110110101010101000111111100011011021212121222121112212122222112212122111122221211112211211211122221111122111111111111111111111111111", "positions_angstrom": [[1.927, 1.31, 7.875], [8.683, 8.918, 13.101], [3.949, 4.829, 6.104], [0.362, 1.265, 5.754], [1.901, 1.433, 6.242], [4.692, 8.739, 5.62], [0.754, 2.966, 18.732], [2.369, 4.428, 6.234], [1.27, 9.158, 15.67], [0.579, 6.617, 7.677], [9.23, 5.902, 12.216], [6.633, 4.204, 12.243], [9.398, 4.539, 7.455], [5.057, 4.369, 8.304], [8.849, 8.543, 6.299], [2.846, 0.21, 5.728], [0.776, 8.674, 12.732], [0.757, 1.27, 8.991], [10.086, 7.746, 5.578], [2.122, 8.178, 6.098], [1.4, 1.897, 13.096], [6.969, 5.371, 13.3], [7.41, 8.107, 5.666], [7.438, 3.297, 8.68], [5.208, 2.618, 10.138], [5.612, 6.641, 6.913], [4.807, 7.852, 9.702], [2.528, 8.367, 10.782], [5.364, 5.053, 6.873], [0.343, 3.871, 12.0], [4.428, 2.603, 11.559], [6.166, 9.104, 7.738], [8.04, 3.655, 7.203], [2.932, 3.209, 11.401], [10.456, 5.056, 9.777], [9.728, 8.95, 9.302], [9.86, 1.13, 8.187], [1.793, 2.643, 14.525], [4.396, 1.073, 12.051], [0.916, 2.012, 10.355], [2.357, 2.89, 5.68], [8.579, 9.517, 10.34], [8.53, 5.594, 13.696], [6.804, 4.389, 6.392], [1.436, 2.732, 11.696], [1.598, 4.3, 7.689], [4.748, 8.963, 12.063], [5.981, 8.136, 6.43], [6.857, 0.041, 12.017], [1.528, 5.65, 5.479], [5.334, 10.355, 11.522], [9.491, 1.085, 6.6], [6.081, 3.783, 9.44], [8.904, 10.156, 6.148], [3.611, 9.394, 7.926], [0.962, 7.053, 6.16], [6.29, 5.801, 17.042], [1.248, 6.3, 11.758], [10.436, 7.78, 10.212], [0.505, 10.037, 9.318], [6.564, 4.724, 10.681], [8.377, 9.98, 11.903], [4.035, 7.805, 11.153], [8.875, 8.168, 7.873], [4.966, 9.235, 8.817], [0.256, 5.11, 8.193], [3.947, 6.439, 11.958], [10.489, 5.325, 11.383], [3.306, 9.262, 6.326], [1.104, 7.914, 11.345], [5.255, 10.398, 9.882], [8.444, 2.309, 6.379], [2.592, 6.61, 24.459], [9.636, 2.821, 20.716], [2.588, 1.361, 24.462], [7.969, 0.196, 18.903], [6.09, 9.05, 24.518], [9.544, 5.174, 17.133], [4.337, 1.401, 22.508], [2.607, 2.737, 20.556], [9.59, 5.239, 22.988], [4.34, 2.654, 24.092], [0.841, 7.903, 24.089], [9.638, 4.242, 19.203], [7.839, 7.903, 24.089], [2.884, 10.292, 17.245], [0.769, 6.908, 20.439], [9.646, 0.31, 20.845], [7.839, 1.403, 22.507], [0.84, 2.653, 24.09], [1.07, 0.539, 16.373], [2.591, 9.051, 24.521], [9.565, 5.518, 20.891], [0.842, 4.124, 22.701], [0.836, 1.402, 22.506], [2.59, 3.802, 24.519], [9.589, 6.607, 24.46], [7.837, 6.653, 22.505], [5.254, 1.021, 15.01], [0.737, 1.559, 20.311], [6.088, 6.61, 24.459], [9.59, 3.799, 24.513], [2.646, 5.469, 20.823], [2.592, 10.489, 22.993], [8.123, 6.607, 16.969], [6.09, 1.361, 24.462], [6.09, 5.24, 22.989], [3.776, 2.098, 18.348], [9.524, 7.999, 20.383], [7.762, 6.891, 20.411], [4.27, 1.562, 20.393], [7.84, 9.376, 22.702], [6.09, 10.49, 22.992], [9.591, 9.047, 24.513], [6.091, 3.801, 24.516], [7.924, 1.614, 20.353], [4.338, 6.651, 22.503], [2.318, 0.206, 20.732], [6.116, 5.472, 20.828], [0.436, 2.612, 15.473], [6.252, 0.29, 20.86], [4.34, 4.124, 22.702], [4.34, 7.902, 24.09], [5.887, 2.71, 20.106], [5.796, 3.084, 17.076], [7.84, 2.654, 24.09], [6.323, 9.556, 19.099], [6.323, 4.158, 18.643], [4.34, 9.374, 22.703], [0.544, 0.32, 18.364], [2.424, 4.183, 19.063], [4.394, 6.6, 20.337], [9.592, 10.489, 22.99], [0.844, 9.376, 22.703], [2.59, 5.239, 22.989], [7.84, 4.126, 22.701], [5.992, 7.982, 20.449], [2.196, 4.169, 14.292], [4.364, 10.201, 19.474], [8.528, 6.733, 14.855], [9.359, 8.362, 16.606], [9.59, 1.357, 24.462], [0.839, 6.65, 22.505], [7.667, 8.022, 18.511], [2.64, 8.001, 20.623], [7.802, 3.078, 12.414], [0.785, 6.635, 14.627], [4.017, 7.601, 18.481], [4.38, 5.014, 18.905], [9.315, 4.311, 14.325], [4.178, 6.095, 16.866], [5.191, 3.556, 12.612], [2.768, 6.161, 13.633], [0.972, 8.163, 18.703], [7.934, 5.54, 18.922], [9.534, 9.301, 18.664], [0.843, 5.481, 19.086], [5.741, 10.245, 17.345], [9.314, 0.795, 12.291], [0.655, 4.92, 15.881], [8.038, 3.005, 18.797], [2.658, 9.237, 18.965], [10.002, 0.23, 15.016], [2.444, 4.766, 17.059], [10.209, 8.543, 14.611], [4.672, 1.397, 16.666], [3.899, 6.896, 15.087], [7.839, 2.03, 15.193], [9.036, 2.11, 13.866], [2.638, 1.612, 15.431]]}, "structure_after_r2SCAN": {"cell_angstrom": [10.5, 10.5, 30.0], "elements": "O O O O Si O O Si O O O Si O O Si O O Si O O O O O O O O O O Si O Si O Si O O Si O Si O O O O Si O Si O O Si O O Si Si Si O O Si O O O O O Si Si O Si Si O Si Si Si O O O O O O O O O O Hf Hf Hf Hf Hf O Hf O O Hf Hf O O O O O O O O Hf O O O Hf Hf O Hf O O Hf Hf O Hf O O Hf O O O O O O Hf O O Hf Hf Hf O O Hf Hf Hf O Hf O O O O O O O O O O O O O O O In O In O O In O O O In O U O O U U O O U O", "tags": "01000010101100001000110010110110011101110110101010101000111111100011011021212121222121112212122222112212122111122221211112211211211122221111122111111111111111111111111111", "positions_angstrom": [[1.927, 1.31, 7.875], [8.652, 9.049, 13.006], [3.949, 4.829, 6.104], [0.362, 1.265, 5.754], [1.901, 1.433, 6.242], [4.692, 8.739, 5.62], [0.848, 2.937, 18.36], [2.369, 4.428, 6.234], [1.34, 9.392, 15.197], [0.579, 6.617, 7.677], [9.202, 5.933, 12.08], [6.495, 4.186, 12.262], [9.398, 4.539, 7.455], [5.057, 4.369, 8.304], [8.849, 8.543, 6.299], [2.846, 0.21, 5.728], [0.725, 8.758, 12.561], [0.757, 1.27, 8.991], [10.086, 7.746, 5.578], [2.122, 8.178, 6.098], [1.515, 1.855, 12.897], [6.938, 5.378, 13.243], [7.41, 8.107, 5.666], [7.438, 3.297, 8.68], [5.242, 2.583, 10.117], [5.612, 6.641, 6.913], [4.868, 7.848, 9.674], [2.566, 8.372, 10.706], [5.364, 5.053, 6.873], [0.401, 3.943, 11.985], [4.358, 2.613, 11.466], [6.166, 9.104, 7.738], [8.04, 3.655, 7.203], [2.892, 3.207, 11.13], [10.458, 5.052, 9.757], [9.724, 8.984, 9.257], [9.86, 1.13, 8.187], [1.879, 2.644, 14.285], [4.328, 1.099, 12.012], [0.74, 2.093, 10.304], [2.357, 2.89, 5.68], [8.6, 9.623, 10.279], [8.524, 5.57, 13.539], [6.804, 4.389, 6.392], [1.418, 2.78, 11.576], [1.598, 4.3, 7.689], [4.738, 8.976, 12.029], [5.981, 8.136, 6.43], [6.816, 0.113, 11.946], [1.528, 5.65, 5.479], [5.283, 10.389, 11.494], [9.491, 1.085, 6.6], [6.085, 3.773, 9.429], [8.904, 10.156, 6.148], [3.611, 9.394, 7.926], [0.962, 7.053, 6.16], [6.388, 5.869, 16.751], [1.258, 6.356, 11.678], [10.424, 7.788, 10.122], [0.534, 10.046, 9.319], [6.557, 4.679, 10.7], [8.349, 10.108, 11.815], [4.069, 7.809, 11.094], [8.875, 8.168, 7.873], [4.966, 9.235, 8.817], [0.256, 5.11, 8.193], [4.01, 6.405, 11.82], [10.509, 5.36, 11.335], [3.306, 9.262, 6.326], [1.114, 7.955, 11.216], [5.207, 10.42, 9.862], [8.444, 2.309, 6.379], [2.675, 6.564, 24.094], [9.708, 2.766, 20.341], [2.671, 1.315, 24.097], [8.004, 0.221, 18.541], [6.173, 9.005, 24.152], [9.609, 5.152, 16.829], [4.42, 1.355, 22.142], [2.669, 2.721, 20.243], [9.674, 5.193, 22.622], [4.423, 2.608, 23.727], [0.924, 7.857, 23.724], [9.726, 4.213, 18.846], [7.922, 7.858, 23.724], [2.89, 10.282, 16.968], [0.868, 6.843, 20.087], [9.73, 0.238, 20.455], [7.922, 1.357, 22.142], [0.923, 2.607, 23.725], [1.091, 0.638, 16.138], [2.674, 9.005, 24.156], [9.673, 5.46, 20.527], [0.925, 4.079, 22.336], [0.919, 1.356, 22.14], [2.674, 3.756, 24.154], [9.672, 6.562, 24.094], [7.92, 6.607, 22.14], [5.576, 1.277, 14.723], [0.828, 1.558, 19.976], [6.171, 6.564, 24.094], [9.673, 3.753, 24.148], [2.715, 5.452, 20.459], [2.676, 10.443, 22.628], [8.218, 6.618, 16.716], [6.173, 1.315, 24.097], [6.173, 5.194, 22.623], [3.818, 2.112, 18.039], [9.613, 7.94, 20.125], [7.847, 6.884, 20.094], [4.332, 1.537, 20.043], [7.923, 9.33, 22.336], [6.173, 10.444, 22.627], [9.674, 9.002, 24.148], [6.174, 3.755, 24.151], [7.953, 1.62, 19.996], [4.421, 6.605, 22.137], [2.418, 0.181, 20.378], [6.209, 5.433, 20.44], [0.524, 2.586, 15.231], [6.322, 0.259, 20.489], [4.423, 4.078, 22.337], [4.423, 7.856, 23.724], [5.966, 2.686, 19.762], [5.763, 3.245, 16.749], [7.924, 2.608, 23.725], [6.374, 9.54, 18.734], [6.407, 4.209, 18.376], [4.423, 9.328, 22.338], [0.62, 0.323, 18.095], [2.522, 4.144, 18.723], [4.477, 6.6, 19.998], [9.675, 10.443, 22.625], [0.927, 9.33, 22.338], [2.674, 5.193, 22.624], [7.923, 4.08, 22.335], [6.083, 7.965, 20.114], [2.251, 4.173, 14.042], [4.44, 10.192, 19.125], [8.581, 6.774, 14.632], [9.537, 8.336, 16.36], [9.674, 1.311, 24.097], [0.922, 6.604, 22.14], [7.789, 8.061, 18.212], [2.726, 7.978, 20.274], [7.512, 2.956, 12.608], [0.833, 6.678, 14.457], [4.171, 7.642, 18.164], [4.45, 5.034, 18.577], [9.311, 4.289, 14.131], [4.29, 6.078, 16.563], [5.001, 3.627, 12.554], [2.796, 6.164, 13.45], [1.02, 8.162, 18.4], [8.039, 5.553, 18.602], [9.622, 9.368, 18.559], [0.937, 5.452, 18.7], [5.806, 10.321, 16.992], [9.236, 0.952, 12.282], [0.749, 4.914, 15.642], [8.086, 3.025, 18.463], [2.729, 9.221, 18.636], [9.824, 0.302, 15.028], [2.569, 4.727, 16.728], [10.22, 8.536, 14.421], [4.79, 1.493, 16.336], [3.87, 6.998, 14.886], [8.094, 2.36, 15.55], [8.842, 2.034, 13.976], [2.765, 1.647, 15.192]]}, "run_times": ["melt and quench of 2 cells with the learned potential PET-MAD, 64 runs (170 atoms): 2,720 to 5,560 s each on 4 vCPUs (AMD EPYC, Intel Xeon).", "r²SCAN relaxation, 128 runs (170 atoms): 458 to 3,159 s each on 16 vCPUs (AMD EPYC, Intel Xeon).", "HSE06 single point, 4 runs (170 atoms): 828 to 1,350 s each on 16 vCPUs (AMD EPYC, Intel Xeon)."]}